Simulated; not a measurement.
{"formula": "Ba3SrSi8O8N8", "space_group": "P1", "property": "Raman spectrum", "method": {"name": "harmonic modes at Γ, from force constants, Born charges and Raman tensors by perturbation theory in r²SCAN, with Placzek's formula for a powder's areas at 532 nm and 300 K, off resonance", "program": "The DFT code, with our own scripts for the modes, their symmetries and their areas", "known_error": "In our tests on 40 insulators, half of 110 measured Raman lines were met within 1.4%, and nine in ten within 7%; the line of largest area was the one that is measured strongest in 8 of 10 crystals (whose spectra we took from memory), and no efficiency was set against a measured one."}, "notes": ["Strongest means of largest area. Widths aren't calculated, and a narrow line may stand taller.", "Only a few kinds of bond are examined in naming a mode's motion, so it may also stretch others.", "Polar modes are given at their transverse frequencies, with only the Raman area that is scattered within about 15 cm⁻¹ of those. Their longitudinal and oblique waves scatter at other frequencies, and are left out of the lines, the total and the shares.", "Stability away from Γ wasn't calculated.", "The remaining notes are on the crystal's structure and ground state.", "The gap in r²SCAN is typically 20 to 30% too narrow, by our tests."], "structure": {"cell": {"a": 4.805, "b": 5.502, "c": 14.326, "alpha": 88.92, "beta": 89.24, "gamma": 90.03}, "sites": [["Ba", "1a", 0, 0, 0], ["Ba", "1a", 0.0043, 0.5052, 0.4449], ["Ba", "1a", 0.5022, 0.9864, 0.4973], ["Sr", "1a", 0.4815, 0.4734, 0.9388], ["Si", "1a", 0.4417, 0.9837, 0.7758], ["Si", "1a", 0.4461, 0.4908, 0.672], ["Si", "1a", 0.4679, 0.2013, 0.1717], ["Si", "1a", 0.4668, 0.6947, 0.2652], ["Si", "1a", 0.9642, 0.9992, 0.2714], ["Si", "1a", 0.9709, 0.5023, 0.1678], ["Si", "1a", 0.9436, 0.2961, 0.7708], ["Si", "1a", 0.9473, 0.7995, 0.6767], ["O", "1a", 0.0059, 0.0434, 0.3813], ["O", "1a", -0.0123, 0.3685, 0.878], ["O", "1a", 0, 0.8746, 0.5687], ["O", "1a", 0.0348, 0.5503, 0.0585], ["O", "1a", 0.508, 0.1465, 0.0623], ["O", "1a", 0.508, 0.6224, 0.3739], ["O", "1a", 0.4889, 0.913, 0.8842], ["O", "1a", 0.5048, 0.4409, 0.563], ["N", "1a", 0.1136, 0.7202, 0.2409], ["N", "1a", 0.0909, 0.0127, 0.7499], ["N", "1a", 0.1162, 0.2221, 0.1998], ["N", "1a", 0.0933, 0.5143, 0.6971], ["N", "1a", 0.5877, 0.2713, 0.7485], ["N", "1a", 0.5914, 0.7731, 0.7002], ["N", "1a", 0.6164, 0.9776, 0.242], ["N", "1a", 0.619, 0.4806, 0.1941]], "relaxed_in": "r²SCAN", "starting_structure": "a calculated one from the Materials Project"}, "values": {"lines_allowed_by_symmetry": 81, "strongest_line_cm-1": 399, "strongest_line_percent_of_area": 18, "strongest_line_efficiency_1e-9_per_cm_per_sr": 27, "total_efficiency_1e-9_per_cm_per_sr": 150, "lines": [{"frequency_cm-1": 42, "symmetry": "A", "area_percent_of_strongest": null, "kinetic_energy_and_motion": "Ba 42%, Si 24%"}, {"frequency_cm-1": 50, "symmetry": "A", "area_percent_of_strongest": 23, "kinetic_energy_and_motion": "Ba 28%, Sr 24%, Si 23%"}, {"frequency_cm-1": 60, "symmetry": "A", "area_percent_of_strongest": 6, "kinetic_energy_and_motion": "Ba 68%"}, {"frequency_cm-1": 68, "symmetry": "A", "area_percent_of_strongest": 2, "kinetic_energy_and_motion": "Ba 82%"}, {"frequency_cm-1": 73, "symmetry": "A", "area_percent_of_strongest": 2, "kinetic_energy_and_motion": "Ba 70%, Sr 18%"}, {"frequency_cm-1": 92, "symmetry": "A", "area_percent_of_strongest": 16, "kinetic_energy_and_motion": "Ba 39%, Si 25%, N 21%"}, {"frequency_cm-1": 94, "symmetry": "A", "area_percent_of_strongest": 2, "kinetic_energy_and_motion": "Ba 38%, Si 27%, N 16%"}, {"frequency_cm-1": 105, "symmetry": "A", "area_percent_of_strongest": 3, "kinetic_energy_and_motion": "Ba 32%, Si 28%, N 20%"}, {"frequency_cm-1": 109, "symmetry": "A", "area_percent_of_strongest": 9, "kinetic_energy_and_motion": "Ba 78%, Sr 16%"}, {"frequency_cm-1": 116, "symmetry": "A", "area_percent_of_strongest": 2, "kinetic_energy_and_motion": "Ba 50%, Sr 25%"}, {"frequency_cm-1": 124, "symmetry": "A", "area_percent_of_strongest": 4, "kinetic_energy_and_motion": "Ba 47%, Sr 28%"}, {"frequency_cm-1": 126, "symmetry": "A", "area_percent_of_strongest": 8, "kinetic_energy_and_motion": "Ba 90%"}, {"frequency_cm-1": 140, "symmetry": "A", "area_percent_of_strongest": 2, "kinetic_energy_and_motion": "Ba 40%, N 17%, Si 17%"}, {"frequency_cm-1": 150, "symmetry": "A", "area_percent_of_strongest": 4, "kinetic_energy_and_motion": "Sr 51%, Ba 26%"}, {"frequency_cm-1": 166, "symmetry": "A", "area_percent_of_strongest": 3, "kinetic_energy_and_motion": "Si 45%, N 25%, O 21%"}, {"frequency_cm-1": 180, "symmetry": "A", "area_percent_of_strongest": 47, "kinetic_energy_and_motion": "O 59%, N 26%"}, {"frequency_cm-1": 188, "symmetry": "A", "area_percent_of_strongest": 5, "kinetic_energy_and_motion": "O 45%, N 22%"}, {"frequency_cm-1": 190, "symmetry": "A", "area_percent_of_strongest": 7, "kinetic_energy_and_motion": "O 69%, N 16%"}, {"frequency_cm-1": 203, "symmetry": "A", "area_percent_of_strongest": 8, "kinetic_energy_and_motion": "O 68%, N 19%"}, {"frequency_cm-1": 210, "symmetry": "A", "area_percent_of_strongest": 27, "kinetic_energy_and_motion": "O 63%, N 29%"}, {"frequency_cm-1": 225, "symmetry": "A", "area_percent_of_strongest": 9, "kinetic_energy_and_motion": "O 60%, N 34%"}, {"frequency_cm-1": 242, "symmetry": "A", "area_percent_of_strongest": 6, "kinetic_energy_and_motion": "O 76%"}, {"frequency_cm-1": 250, "symmetry": "A", "area_percent_of_strongest": 11, "kinetic_energy_and_motion": "O 58%, N 21%, Si 19%"}, {"frequency_cm-1": 257, "symmetry": "A", "area_percent_of_strongest": 25, "kinetic_energy_and_motion": "O 70%, Si 19%"}, {"frequency_cm-1": 260, "symmetry": "A", "area_percent_of_strongest": 20, "kinetic_energy_and_motion": "O 67%, Si 19%"}, {"frequency_cm-1": 267, "symmetry": "A", "area_percent_of_strongest": 13, "kinetic_energy_and_motion": "O 85%"}, {"frequency_cm-1": 280, "symmetry": "A", "area_percent_of_strongest": 62, "kinetic_energy_and_motion": "O 88%"}, {"frequency_cm-1": 295, "symmetry": "A", "area_percent_of_strongest": 8, "kinetic_energy_and_motion": "O 85%"}, {"frequency_cm-1": 303, "symmetry": "A", "area_percent_of_strongest": 7, "kinetic_energy_and_motion": "O 84%"}, {"frequency_cm-1": 309, "symmetry": "A", "area_percent_of_strongest": 3, "kinetic_energy_and_motion": "O 90%"}, {"frequency_cm-1": 333, "symmetry": "A", "area_percent_of_strongest": 4, "kinetic_energy_and_motion": "O 90%"}, {"frequency_cm-1": 348, "symmetry": "A", "area_percent_of_strongest": "<1", "kinetic_energy_and_motion": "O 44%, Si 39%, N 16%"}, {"frequency_cm-1": 353, "symmetry": "A", "area_percent_of_strongest": 2, "kinetic_energy_and_motion": "O 44%, Si 40%, N 15%"}, {"frequency_cm-1": 371, "symmetry": "A", "area_percent_of_strongest": 2, "kinetic_energy_and_motion": "Si 47%, O 46%"}, {"frequency_cm-1": 372, "symmetry": "A", "area_percent_of_strongest": 2, "kinetic_energy_and_motion": "Si 50%, O 41%"}, {"frequency_cm-1": 380, "symmetry": "A", "area_percent_of_strongest": 4, "kinetic_energy_and_motion": "O 45%, Si 27%, N 27%"}, {"frequency_cm-1": 384, "symmetry": "A", "area_percent_of_strongest": 5, "kinetic_energy_and_motion": "O 40%, Si 30%, N 29%"}, {"frequency_cm-1": 399, "symmetry": "A", "area_percent_of_strongest": 100, "kinetic_energy_and_motion": "Si 53%, O 40%"}, {"frequency_cm-1": 401, "symmetry": "A", "area_percent_of_strongest": 12, "kinetic_energy_and_motion": "Si 51%, O 43%"}, {"frequency_cm-1": 418, "symmetry": "A", "area_percent_of_strongest": "<1", "kinetic_energy_and_motion": "N 64%, Si 24%"}, {"frequency_cm-1": 421, "symmetry": "A", "area_percent_of_strongest": "<1", "kinetic_energy_and_motion": "N 61%, Si 26%"}, {"frequency_cm-1": 447, "symmetry": "A", "area_percent_of_strongest": 3, "kinetic_energy_and_motion": "Si 66%, N 22%"}, {"frequency_cm-1": 447, "symmetry": "A", "area_percent_of_strongest": 2, "kinetic_energy_and_motion": "Si 67%, N 21%"}, {"frequency_cm-1": 477, "symmetry": "A", "area_percent_of_strongest": 2, "kinetic_energy_and_motion": "Si 68%, O 18%"}, {"frequency_cm-1": 479, "symmetry": "A", "area_percent_of_strongest": 1, "kinetic_energy_and_motion": "N 54%, Si 24%, O 21%"}, {"frequency_cm-1": 480, "symmetry": "A", "area_percent_of_strongest": 3, "kinetic_energy_and_motion": "Si 70%, O 18%"}, {"frequency_cm-1": 486, "symmetry": "A", "area_percent_of_strongest": "<1", "kinetic_energy_and_motion": "N 56%, Si 23%, O 21%"}, {"frequency_cm-1": 499, "symmetry": "A", "area_percent_of_strongest": 2, "kinetic_energy_and_motion": "Si 49%, N 26%, O 24%"}, {"frequency_cm-1": 501, "symmetry": "A", "area_percent_of_strongest": 4, "kinetic_energy_and_motion": "Si 49%, O 27%, N 24%"}, {"frequency_cm-1": 551, "symmetry": "A", "area_percent_of_strongest": "<1", "kinetic_energy_and_motion": "N 69%, Si 23%"}, {"frequency_cm-1": 560, "symmetry": "A", "area_percent_of_strongest": "<1", "kinetic_energy_and_motion": "N 70%, Si 20%"}, {"frequency_cm-1": 613, "symmetry": "A", "area_percent_of_strongest": "<1", "kinetic_energy_and_motion": "Si 81%"}, {"frequency_cm-1": 620, "symmetry": "A", "area_percent_of_strongest": "<1", "kinetic_energy_and_motion": "Si 82%"}, {"frequency_cm-1": 633, "symmetry": "A", "area_percent_of_strongest": "<1", "kinetic_energy_and_motion": "Si 80%"}, {"frequency_cm-1": 637, "symmetry": "A", "area_percent_of_strongest": "<1", "kinetic_energy_and_motion": "Si 84%"}, {"frequency_cm-1": 690, "symmetry": "A", "area_percent_of_strongest": "<1", "kinetic_energy_and_motion": "Si 95%"}, {"frequency_cm-1": 698, "symmetry": "A", "area_percent_of_strongest": "<1", "kinetic_energy_and_motion": "Si 95%"}, {"frequency_cm-1": 832, "symmetry": "A", "area_percent_of_strongest": 3, "kinetic_energy_and_motion": "N 73%, Si 27%"}, {"frequency_cm-1": 844, "symmetry": "A", "area_percent_of_strongest": 3, "kinetic_energy_and_motion": "N 71%, Si 29%"}, {"frequency_cm-1": 861, "symmetry": "A", "area_percent_of_strongest": "<1", "kinetic_energy_and_motion": "N 80%"}, {"frequency_cm-1": 868, "symmetry": "A", "area_percent_of_strongest": 1, "kinetic_energy_and_motion": "N 77%, Si 21%"}, {"frequency_cm-1": 873, "symmetry": "A", "area_percent_of_strongest": "<1", "kinetic_energy_and_motion": "N 79%"}, {"frequency_cm-1": 886, "symmetry": "A", "area_percent_of_strongest": "<1", "kinetic_energy_and_motion": "N 75%, Si 23%"}, {"frequency_cm-1": 889, "symmetry": "A", "area_percent_of_strongest": "<1", "kinetic_energy_and_motion": "N 68%, O 18%"}, {"frequency_cm-1": 894, "symmetry": "A", "area_percent_of_strongest": 1, "kinetic_energy_and_motion": "N 59%, O 24%, Si 17%"}, {"frequency_cm-1": 897, "symmetry": "A", "area_percent_of_strongest": 2, "kinetic_energy_and_motion": "O 45%, N 34%, Si 21%; stretches Si–O"}, {"frequency_cm-1": 906, "symmetry": "A", "area_percent_of_strongest": 1, "kinetic_energy_and_motion": "N 63%, Si 18%, O 18%"}, {"frequency_cm-1": 913, "symmetry": "A", "area_percent_of_strongest": "<1", "kinetic_energy_and_motion": "O 48%, Si 36%, N 16%; stretches Si–O"}, {"frequency_cm-1": 916, "symmetry": "A", "area_percent_of_strongest": 2, "kinetic_energy_and_motion": "N 61%, O 22%, Si 17%"}, {"frequency_cm-1": 923, "symmetry": "A", "area_percent_of_strongest": "<1", "kinetic_energy_and_motion": "N 63%, Si 20%, O 17%"}, {"frequency_cm-1": 924, "symmetry": "A", "area_percent_of_strongest": "<1", "kinetic_energy_and_motion": "O 39%, Si 37%, N 24%; stretches Si–O"}, {"frequency_cm-1": 935, "symmetry": "A", "area_percent_of_strongest": "<1", "kinetic_energy_and_motion": "O 54%, Si 31%, N 15%; stretches Si–O"}, {"frequency_cm-1": 949, "symmetry": "A", "area_percent_of_strongest": 2, "kinetic_energy_and_motion": "N 63%, Si 21%, O 15%"}, {"frequency_cm-1": 953, "symmetry": "A", "area_percent_of_strongest": "<1", "kinetic_energy_and_motion": "N 71%, Si 16%"}, {"frequency_cm-1": 963, "symmetry": "A", "area_percent_of_strongest": 1, "kinetic_energy_and_motion": "N 61%, Si 22%, O 16%"}, {"frequency_cm-1": 969, "symmetry": "A", "area_percent_of_strongest": 2, "kinetic_energy_and_motion": "N 71%"}, {"frequency_cm-1": 985, "symmetry": "A", "area_percent_of_strongest": 2, "kinetic_energy_and_motion": "N 85%"}, {"frequency_cm-1": 993, "symmetry": "A", "area_percent_of_strongest": 2, "kinetic_energy_and_motion": "N 82%, Si 17%"}, {"frequency_cm-1": 1017, "symmetry": "A", "area_percent_of_strongest": 6, "kinetic_energy_and_motion": "O 58%, Si 40%; stretches Si–O"}, {"frequency_cm-1": 1022, "symmetry": "A", "area_percent_of_strongest": 29, "kinetic_energy_and_motion": "O 59%, Si 40%; stretches Si–O"}, {"frequency_cm-1": 1085, "symmetry": "A", "area_percent_of_strongest": 2, "kinetic_energy_and_motion": "Si 39%, N 35%, O 26%; stretches Si–O"}], "optical_modes_by_where_symmetry_allows_them": {"Raman and infrared": "81A"}, "mean_electronic_permittivity": 3.44}, "ground_state": {"method": "r²SCAN", "program": "dft", "energy_above_hull_meV_per_atom": 3, "magnetic_order": "none"}, "notes_on_the_results": {"notes": ["Its lines under 50 cm⁻¹ aren't counted among the strongest, in the shares or in the efficiencies. They lie close to the laser's own line, and their areas go nearly as the inverse square of an unsure frequency. As calculated, and in percent of the strongest line above 50 cm⁻¹, the area is 87 at 42 cm⁻¹.", "In the vibration at 399 cm⁻¹, with the largest move of an atom taken as 0.1 Å, the first-order changes of length include +0.02 to +0.04 Å for Si–N (1.73 to 1.77 Å long, and changing most at 1.77), −0.07 to +0.01 Å for Sr–O (2.50 to 2.77 Å long, and changing most at 2.50), −0.09 to +0.02 Å for Ba–O (2.60 to 3.08 Å long, and changing most at 2.65), −0.05 Å for Sr–N (3.00 Å long) and −0.06 to −0.02 Å for Ba–N (3.15 to 3.69 Å long, and changing most at 3.15).", "For the three strongest lines above 50 cm⁻¹, the sites with at least 15% of the kinetic energy are: none in the A line at 399 cm⁻¹; O6 (24%) and O4 (24%) in the A line at 280 cm⁻¹; none in the A line at 180 cm⁻¹. An element's sites are numbered in the structure's order."]}, "run_times": {"this_property": ["r²SCAN DFPT Γ-point phonons, permittivity and Born charges with their ground state (28 atoms, 24 k-points, further k-points of its own for the field's response): 2.3 min on 16 vCPUs (Intel Xeon).", "r²SCAN DFPT Raman tensors and χ⁽²⁾ with their ground state (28 atoms, 24 k-points, 40-point k-mesh for the density and further k-points of its own for the field's response): 2.1 min on 16 vCPUs (AMD EPYC).", "Together these used 70 vCPU-minutes."]}}